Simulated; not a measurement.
{"subject": "A step of wet etching: the Si–Si bond of SiH(SiH₃)(OH)–SiH₃, attacked in water by H₃PO₄, with 3 further water molecules", "context": "The cluster is a free molecule that stands for one site of silicon, with no lattice to hold it. The etchant is met in hot phosphoric acid. Clusters and etchants are crossed systematically, so this needn't be a workable etch, and one step's rate isn't a film's etch rate.", "cluster_smiles": "O[SiH:1]([SiH3])[SiH3:2]", "etchant_smiles": "[OH:3]P(O)(O)=O", "numbered_atoms": "1 is the centre, 2 leaves it, and 3 or an atom like it attacks. Protons on N, O, S and halogens are free to move, so the names are of the starting forms.", "total_charge": 0, "method": {"search": "A learned potential (OrbMol-v2), with a correction for the solvent that we fitted to DFT, searched at random for the complexes, intermediates and saddles, with protons passing directly or by way of the other molecules. It kept only paths on which the named etchant breaks the named bond, though a water may bind the centre too, and which leave the cluster's other bonds whole. So an attack by another of the molecules, on another bond or on a capping group may be faster. Most of that search ran on a quicker network that we taught to copy the potential, which then refined the lowest. All structures are closed shells, so no path by way of radicals, or of the solid's own electrons and holes, was searched.", "structures_and_vibrations": "B3LYP-D4 in PySCF, in a C-PCM continuum of water with SMD's radii (but at least 2 Å for metals), then converged the lowest candidates, followed each saddle downhill to both its ends by relaxations in short steps, and gave the vibrations, by differences of its forces. Its basis is def2-SVP on H to F, and def2-TZVP on heavier atoms without the main groups' f functions, with diffuse functions on N, chalcogens and halogens. Every structure, vibration and energy here is from DFT or beyond. ", "energies": "Final energies are single points by PySCF, in the def2-TZVPD basis with density fitting, in SMD's continuum of water at 25 °C, with SMD18's radii for Br and I and at least 2 Å for each metal. Elements past Kr have def2's scalar-relativistic core potentials, and there is no other relativity, no spin–orbit coupling and no counterpoise correction. The second continuum is C-PCM, with 1.2 times the van der Waals radii (1.32 Å for H, and at least 2.4 Å for metals) and no surface tensions. The values in a vacuum are on the same structures. There most ions with two or more negative charges don't bind their last electrons, which only the basis holds in. CCSD(T) is a composite estimate of its basis limit in a vacuum, with ωB97M-V's solvation energy added: Hartree–Fock in quadruple zeta, MP2's correlation extrapolated from triple and quadruple zeta (both by PySCF), and Psi4's DLPNO-CCSD(T) less its local MP2 in triple zeta, with its normal cut-offs, but for a tight one on pairs and looser ones on triples. The bases are jun-cc-pV(n+d)Z for H, B to F and Al to Cl, cc-pwCVnZ for the d block, and aug-cc-pwCVnZ less its highest diffuse shell for the heavier p block, with core potentials from Cu on. The d block's outer cores and the heavier p block's d shells are correlated, and other cores are frozen. On 14 small reactions of ours, the local approximation was 0.014 eV (0.6% of their mean size) from canonical CCSD(T) on average, and at most 0.04 eV (3%), and bound every complex a little too weakly.", "charges_and_bond_orders": "Charges, Wiberg's bond orders (both in intrinsic atomic orbitals) and frontier levels are ωB97M-V's in SMD. Atoms are numbered by their lines in that point's own structure, and angles are in degrees.", "free_energies": "A free energy adds to each method's energy the zero-point and thermal terms of a rigid rotor and harmonic oscillator, with Grimme's free-rotor entropy for soft modes, at 1 mol/L. Each state is the lowest arrangement that was found for it, with no symmetry number or entropy of conformers, so values are for one bond. Changes of conformer and of hydrogen bonds, the moves of protons away from an intermediate's centre or within the reactants' and products' complexes, and a metal's uptake of water are all taken to be fast.", "barriers_and_rates": "The barrier is the largest rise in free energy along the path, from the separate reactants, their complex, or any intermediate that is reached before that rise's top. B3LYP-D4, with estimated thermal terms, judges which minima off the path are so reached. But where such a minimum seemed deep enough to raise the barrier, and its way in lay within about 30 kJ/mol of that top, ωB97M-V at 25 °C settles it for all methods. Every method's barrier is along the path that is lowest by ωB97M-V, which needn't be its own lowest. Rates are Eyring's, with no tunnelling or recrossing. The continuum is that of pure water at 25 °C at every temperature, which is a rough stand-in for a hot or concentrated bath, and its own entropy is counted in the energy. Bringing molecules together costs a gas's entropy here, so a barrier from the separate reactants probably grows too fast with temperature, by roughly 15 kJ/mol in 100 K, and these rates give no reliable activation energy."}, "known_errors": "These calculations missed their check against measurements, in every method. On 31 measured rates of molecules in water, ωB97M-V's barriers are 13 kJ/mol (17%) off on average, which is over a hundredfold in rate. It orders 49 of 53 clearly different pairs of molecules' rates rightly, but its differences are about as far off as the measured ones are large. Against 19 etch rates of Si, Ge and their compounds, each taken as one site's barrier, it's 27 kJ/mol (30%) off, and orders only 16 of 21 clear pairs rightly, so it doesn't predict selectivities. Its 22 activation energies are 30 kJ/mol (51%) too low on average. No molecule tested an oxidation, fluoride's attack on Si, or any bond of Si or Ge but Si–O, and nothing tested HfO₂, ZrO₂, a low-k film or any III–V compound but AlN. For Si–Si and Si–H bonds, ωB97M-V's barriers are 4 kJ/mol (5%) off on average against five etch rates of silicon, in baths with no oxidant. In our own tests, three new searches in place of the one, with an earlier and less thorough way of following them up, moved 102 barriers by 4 kJ/mol (6%) on average, 13 of them by over 10, and by at most 26. Converging and vibrating the structures again in a triple-zeta basis on every atom moved 21 smaller cases' barriers by 1.2 kJ/mol (1.4%) on average, and by at most 4. The forces leave out the grid's response. Adding it, on a finer grid, moved 34 structures' free energies by 0.3 kJ/mol on average (0.4% of a typical barrier), and by at most 3.", "separate_reactants": {"about": "The zero of every level is the cluster alone at 1 mol/L, and the etchant together with its waters at 1 mol/L, each in the continuum.", "cluster": {"centre": "Si2", "centre's_charge": 0.7, "centre's_neighbours": [{"atoms": "Si2–Si4", "group": "SiH₃, which leaves", "length_ang": 2.355, "bond_order": 0.96, "charge": 0.35}, {"atoms": "Si2–O1", "group": "OH", "length_ang": 1.676, "bond_order": 0.74, "charge": -0.91, "hydrogen_bonds_accepted": 0, "angle_from_the_leaving_atom": 112}, {"atoms": "Si2–Si3", "group": "SiH₃", "length_ang": 2.355, "bond_order": 0.96, "charge": 0.35, "angle_from_the_leaving_atom": 110}, {"atoms": "Si2–H6", "group": "H", "length_ang": 1.486, "bond_order": 0.93, "charge": -0.14, "angle_from_the_leaving_atom": 109}], "highest_filled_eV": -9.28, "lowest_empty_eV": 0.769}, "etchant_with_its_waters": {"molecules": "H₃PO₄ + 3 H₂O", "highest_filled_eV": -11.023, "imaginary_modes_counted_as_real_per_cm": ["14i"]}}, "mechanism": "direct: no adduct of the new group was found to lie on the path", "lowest_path_found": [{"point": "the reactants' complex", "molecules": "H₃PO₄ + Si₃H₈O + 3 H₂O", "free_energy_at_25_C_kJ_per_mol": {"ωB97M-V": 26.8, "PBE0-D3(BJ)": 21.3, "r²SCAN-D4": 22.4, "LC-ωPBE-D3(BJ)": 26.4, "CCSD(T)": 29.3, "ωB97M-V in C-PCM": 29.0}, "energy_without_thermal_terms_by_ωB97M-V_kJ_per_mol": -39.3, "centre": "Si2", "centre's_charge": 0.66, "centre's_neighbours": [{"atoms": "Si2–Si4", "group": "SiH₃, which leaves", "length_ang": 2.354, "bond_order": 0.97, "charge": 0.36}, {"atoms": "Si2–O1", "group": "OH", "length_ang": 1.686, "bond_order": 0.71, "charge": -0.85, "hydrogen_bonds_accepted": 2, "angle_from_the_leaving_atom": 109}, {"atoms": "Si2–Si3", "group": "SiH₃", "length_ang": 2.347, "bond_order": 0.98, "charge": 0.38, "angle_from_the_leaving_atom": 113}, {"atoms": "Si2–H14", "group": "H", "length_ang": 1.489, "bond_order": 0.92, "charge": -0.14, "angle_from_the_leaving_atom": 110}]}, {"point": "saddle 1", "what": "Between the two ends of its descents, Si2–O8 forms, Si2–Si4 breaks, H13 moves from O1 to Si4 and H25 moves from O10 to O1.", "unstable_mode_per_cm": "60i", "that_mode_mostly_changes": ["Si2–Si4", "Si4–H13"], "free_energy_at_25_C_kJ_per_mol": {"ωB97M-V": 107.6, "PBE0-D3(BJ)": 106.0, "r²SCAN-D4": 106.4, "LC-ωPBE-D3(BJ)": 120.7, "CCSD(T)": 122.9, "ωB97M-V in C-PCM": 112.9}, "energy_without_thermal_terms_by_ωB97M-V_kJ_per_mol": 41.2, "centre": "Si2", "centre's_charge": 1.17, "centre's_neighbours": [{"atoms": "Si2–Si4", "group": "SiH₃, which leaves", "length_ang": 3.457, "bond_order": 0.14, "charge": -0.26}, {"atoms": "Si2–O1", "group": "OH", "length_ang": 1.673, "bond_order": 0.69, "charge": -0.87, "hydrogen_bonds_accepted": 1, "angle_from_the_leaving_atom": 70}, {"atoms": "Si2–Si3", "group": "SiH₃", "length_ang": 2.342, "bond_order": 0.95, "charge": 0.32, "angle_from_the_leaving_atom": 75}, {"atoms": "Si2–O8", "group": "O(P)", "length_ang": 1.695, "bond_order": 0.64, "charge": -0.96, "hydrogen_bonds_accepted": 0, "angle_from_the_leaving_atom": 170}, {"atoms": "Si2–H14", "group": "H", "length_ang": 1.476, "bond_order": 0.89, "charge": -0.17, "angle_from_the_leaving_atom": 81}], "other_changing_bonds": [{"atoms": "O1–H25", "length_ang": 1.561, "bond_order": 0.16}, {"atoms": "Si4–H13", "length_ang": 2.409, "bond_order": 0.12}]}, {"point": "the products' complex", "molecules": "Si₂H₇PO₅ + SiH₄ + 3 H₂O", "free_energy_at_25_C_kJ_per_mol": {"ωB97M-V": -74.2, "PBE0-D3(BJ)": -55.2, "r²SCAN-D4": -66.0, "LC-ωPBE-D3(BJ)": -62.9, "CCSD(T)": -65.5, "ωB97M-V in C-PCM": -76.1}, "energy_without_thermal_terms_by_ωB97M-V_kJ_per_mol": -135.7, "centre": "Si2", "centre's_charge": 1.19, "centre's_neighbours": [{"atoms": "Si2–Si4", "group": "SiH₄, which leaves", "length_ang": 4.325, "bond_order": 0, "charge": 0.57}, {"atoms": "Si2–O1", "group": "OH", "length_ang": 1.652, "bond_order": 0.77, "charge": -0.88, "hydrogen_bonds_accepted": 1}, {"atoms": "Si2–Si3", "group": "SiH₃", "length_ang": 2.35, "bond_order": 0.94, "charge": 0.34}, {"atoms": "Si2–O7", "group": "O(P)", "length_ang": 1.679, "bond_order": 0.66, "charge": -0.97, "hydrogen_bonds_accepted": 0}, {"atoms": "Si2–H14", "group": "H", "length_ang": 1.473, "bond_order": 0.91, "charge": -0.15}]}], "barrier": {"at_25_C_kJ_per_mol": {"ωB97M-V": 107.6, "PBE0-D3(BJ)": 106.0, "r²SCAN-D4": 106.4, "LC-ωPBE-D3(BJ)": 120.7, "CCSD(T)": 122.9, "ωB97M-V in C-PCM": 112.9}, "range_over_the_methods_kJ_per_mol": 16.9, "that_range_as_percent_of_ωB97M-V's_barrier": 16, "by_ωB97M-V_it_runs": "from the separate reactants to saddle 1", "its_parts_by_ωB97M-V_kJ_per_mol": {"energy_in_a_vacuum": 47.3, "the_continuum": -6.1, "zero_point_energy": 7.3, "thermal_enthalpy": -4.3, "minus_T_times_entropy": 63.4}, "the_same_rise_by_the_structures'_B3LYP-D4_kJ_per_mol": 114.2}, "rates": [{"celsius": 25, "barrier_by_ωB97M-V_kJ_per_mol": 107.6, "log10_of_the_rate_per_second_with_1_mol_per_L_of_etchant": {"ωB97M-V": -6.1, "PBE0-D3(BJ)": -5.8, "r²SCAN-D4": -5.8, "LC-ωPBE-D3(BJ)": -8.4, "CCSD(T)": -8.7, "ωB97M-V in C-PCM": -7.0}, "log10_of_the_dilute_rate_constant_from_the_separate_reactants_by_ωB97M-V_L_per_mol_s": -6.1}, {"celsius": 80, "barrier_by_ωB97M-V_kJ_per_mol": 119.4, "log10_of_the_rate_per_second_with_1_mol_per_L_of_etchant": {"ωB97M-V": -4.8, "PBE0-D3(BJ)": -4.5, "r²SCAN-D4": -4.6, "LC-ωPBE-D3(BJ)": -6.7, "CCSD(T)": -7.1, "ωB97M-V in C-PCM": -5.6}}, {"celsius": 160, "barrier_by_ωB97M-V_kJ_per_mol": 136.6, "log10_of_the_rate_per_second_with_1_mol_per_L_of_etchant": {"ωB97M-V": -3.5, "PBE0-D3(BJ)": -3.3, "r²SCAN-D4": -3.4, "LC-ωPBE-D3(BJ)": -5.1, "CCSD(T)": -5.4, "ωB97M-V in C-PCM": -4.1}}], "another_path": {"mechanism": "direct: no adduct of the new group was found to lie on the path", "points": ["the reactants' complex", {"point": "saddle 2", "what": "Between the two ends of its descents, Si2–O7 forms, Si2–Si4 breaks and H28 moves from O9 to O12.", "unstable_mode_per_cm": "67i", "that_mode_mostly_changes": ["Si2–Si4"], "free_energy_at_25_C_kJ_per_mol": {"ωB97M-V": 110.9, "PBE0-D3(BJ)": 107.9, "r²SCAN-D4": 106.6, "LC-ωPBE-D3(BJ)": 123.3, "CCSD(T)": 128.3, "ωB97M-V in C-PCM": 113.5}, "energy_without_thermal_terms_by_ωB97M-V_kJ_per_mol": 49.7, "centre": "Si2", "centre's_charge": 1.17, "centre's_neighbours": [{"atoms": "Si2–Si4", "group": "SiH₃, which leaves", "length_ang": 3.465, "bond_order": 0.14, "charge": -0.26}, {"atoms": "Si2–O1", "group": "OH", "length_ang": 1.666, "bond_order": 0.7, "charge": -0.88, "hydrogen_bonds_accepted": 1, "angle_from_the_leaving_atom": 71}, {"atoms": "Si2–Si3", "group": "SiH₃", "length_ang": 2.342, "bond_order": 0.94, "charge": 0.32, "angle_from_the_leaving_atom": 75}, {"atoms": "Si2–O7", "group": "O(P)", "length_ang": 1.698, "bond_order": 0.63, "charge": -0.96, "hydrogen_bonds_accepted": 0, "angle_from_the_leaving_atom": 171}, {"atoms": "Si2–H14", "group": "H", "length_ang": 1.477, "bond_order": 0.88, "charge": -0.18, "angle_from_the_leaving_atom": 82}], "other_changing_bonds": [{"atoms": "O9–H28", "length_ang": 1.455, "bond_order": 0.22}, {"atoms": "O12–H28", "length_ang": 1.048, "bond_order": 0.6}]}, {"point": "intermediate 1", "what": "an intermediate with the bond broken and a new group on the centre", "molecules": "Si₂H₇PO₅ + SiH₃⁻ + H₃O⁺ + 2 H₂O", "free_energy_at_25_C_kJ_per_mol": {"ωB97M-V": 91.2, "PBE0-D3(BJ)": 85.4, "r²SCAN-D4": 81.8, "LC-ωPBE-D3(BJ)": 101.1, "CCSD(T)": 105.7, "ωB97M-V in C-PCM": 90.8}, "energy_without_thermal_terms_by_ωB97M-V_kJ_per_mol": 27.6, "centre": "Si2", "centre's_charge": 1.2, "centre's_neighbours": [{"atoms": "Si2–Si4", "group": "SiH₃, which leaves", "length_ang": 4.226, "bond_order": 0, "charge": -0.21}, {"atoms": "Si2–O1", "group": "OH", "length_ang": 1.651, "bond_order": 0.77, "charge": -0.88, "hydrogen_bonds_accepted": 1, "angle_from_the_leaving_atom": 46}, {"atoms": "Si2–Si3", "group": "SiH₃", "length_ang": 2.347, "bond_order": 0.95, "charge": 0.33, "angle_from_the_leaving_atom": 67}, {"atoms": "Si2–O8", "group": "O(P)", "length_ang": 1.689, "bond_order": 0.64, "charge": -0.96, "hydrogen_bonds_accepted": 0, "angle_from_the_leaving_atom": 125}, {"atoms": "Si2–H14", "group": "H", "length_ang": 1.475, "bond_order": 0.9, "charge": -0.16, "angle_from_the_leaving_atom": 130}]}, {"point": "saddle 3", "what": "Between the two ends of its descents, H13 moves from O1 to Si4.", "unstable_mode_per_cm": "828i", "that_mode_mostly_changes": ["Si4–H13", "O1–H13"], "free_energy_at_25_C_kJ_per_mol": {"ωB97M-V": 94.3, "PBE0-D3(BJ)": 86.5, "r²SCAN-D4": 79.2, "LC-ωPBE-D3(BJ)": 103.7, "CCSD(T)": 110.9, "ωB97M-V in C-PCM": 95.8}, "energy_without_thermal_terms_by_ωB97M-V_kJ_per_mol": 40.1, "centre": "Si2", "centre's_charge": 1.2, "centre's_neighbours": [{"atoms": "Si2–Si4", "group": "SiH₃, which leaves", "length_ang": 4.033, "bond_order": 0, "charge": -0.06}, {"atoms": "Si2–O1", "group": "OH", "length_ang": 1.627, "bond_order": 0.84, "charge": -0.94, "hydrogen_bonds_accepted": 1, "angle_from_the_leaving_atom": 44}, {"atoms": "Si2–Si3", "group": "SiH₃", "length_ang": 2.351, "bond_order": 0.94, "charge": 0.31, "angle_from_the_leaving_atom": 69}, {"atoms": "Si2–O8", "group": "O(P)", "length_ang": 1.702, "bond_order": 0.62, "charge": -0.97, "hydrogen_bonds_accepted": 0, "angle_from_the_leaving_atom": 120}, {"atoms": "Si2–H14", "group": "H", "length_ang": 1.479, "bond_order": 0.89, "charge": -0.18, "angle_from_the_leaving_atom": 136}], "other_changing_bonds": [{"atoms": "O1–H13", "length_ang": 1.161, "bond_order": 0.46}, {"atoms": "Si4–H13", "length_ang": 1.921, "bond_order": 0.45}]}, "the products' complex"], "barrier_at_25_C_kJ_per_mol": {"ωB97M-V": 110.9, "PBE0-D3(BJ)": 107.9, "r²SCAN-D4": 106.6, "LC-ωPBE-D3(BJ)": 123.3, "CCSD(T)": 128.3, "ωB97M-V in C-PCM": 113.5}}, "net_reaction": {"about": "That bond's reaction with the neutral reagent, between separate molecules in the continuum with no explicit water, each at 1 mol/L but for water, which is pure. Against eight measured equilibria, ωB97M-V's net reactions are 28 kJ/mol (109%) too favourable for the four in which HF replaces a borate's OH, and 6 (47%) off on average for the rest.", "smiles": "O=P(O)(O)O + O[SiH]([SiH3])[SiH3] >> O=P(O)(O)O[SiH](O)[SiH3] + [SiH4]", "free_energy_at_25_C_kJ_per_mol": {"ωB97M-V": -105.8, "PBE0-D3(BJ)": -83.9, "r²SCAN-D4": -95.1, "LC-ωPBE-D3(BJ)": -95.1, "CCSD(T)": -101.3, "ωB97M-V in C-PCM": -107.5}, "energy_without_thermal_terms_by_ωB97M-V_kJ_per_mol": -111.6}, "other_saddles_or_held_points": {"about": "These are the structures' own B3LYP-D4 energies, with no thermal terms, above the reactants' complex. None is on the paths above.", "list": [{"between": ["the products' complex", "an adduct"], "is_a_saddle": true, "energy_kJ_per_mol": 100.9, "changing_bonds_ang": ["O–H 1.56", "Si–Si 3.48", "Si–H 2.40"]}]}, "starts_in_the_search": 8892, "series": ["Si(SiH₃)–SiH₃, with H or OH on the centre, in which what changes is the number of OH groups on the centre", "SiH(SiH₃)(OH)–SiH₃ with each etchant"], "structures_ang": {"the separate cluster": ["O -0.884 -1.201 -1.616", "Si -0.354 0.138 -0.758", "Si -1.498 0.364 1.288", "Si 1.972 0.069 -0.392", "H -0.777 -2.074 -1.207", "H -0.682 1.289 -1.640", "H -1.045 1.600 1.982", "H -2.969 0.446 1.080", "H -1.213 -0.800 2.169", "H 2.719 -0.046 -1.674", "H 2.406 1.311 0.303", "H 2.326 -1.096 0.463"], "the reactants' complex": ["O 0.519 -0.752 -0.173", "Si 0.167 -2.226 0.569", "Si -1.192 -3.382 -0.956", "Si -0.917 -1.820 2.618", "O -1.620 0.824 -0.454", "P -1.588 2.173 0.367", "O -0.706 1.915 1.650", "O -2.946 2.626 0.723", "O -0.848 3.243 -0.520", "O 1.075 0.205 -2.725", "O 1.770 1.302 0.964", "O 1.502 2.531 -1.429", "H 1.103 -0.107 0.312", "H 1.435 -2.969 0.806", "H -1.549 -4.712 -0.396", "H -2.440 -2.613 -1.202", "H -0.485 -3.575 -2.250", "H -2.216 -1.139 2.383", "H -0.078 -0.959 3.493", "H -1.172 -3.108 3.318", "H -0.806 0.246 -0.395", "H 0.263 1.707 1.483", "H 1.413 1.730 -2.015", "H 1.850 -0.217 -3.125", "H 0.902 -0.300 -1.900", "H 2.565 1.357 1.515", "H 1.921 1.851 0.156", "H 0.056 2.985 -0.897", "H 2.021 3.186 -1.920"], "saddle 1": ["O -0.206 1.196 -1.055", "Si 0.282 -0.358 -1.435", "Si 2.386 -0.981 -0.618", "Si 2.484 1.919 -2.819", "O -1.109 -3.610 0.244", "P -1.139 -2.087 0.658", "O -2.624 -1.841 1.079", "O -0.925 -1.247 -0.643", "O -0.112 -1.850 1.697", "O -1.010 1.872 1.299", "O -3.340 0.645 1.571", "O 0.569 0.528 2.720", "H 0.497 1.781 -1.464", "H 0.049 -0.667 -2.859", "H 2.360 -2.378 -0.104", "H 3.399 -0.919 -1.701", "H 2.786 -0.077 0.490", "H 3.878 2.081 -2.231", "H 2.851 1.019 -3.990", "H 2.422 3.238 -3.583", "H -1.741 -3.876 -0.447", "H -2.900 -0.891 1.269", "H -0.342 1.356 1.924", "H -1.916 1.454 1.421", "H -0.713 1.653 0.349", "H -3.739 0.749 2.452", "H -4.010 0.964 0.943", "H 1.486 0.712 2.458", "H 0.374 -0.383 2.373"], "the products' complex": ["O 1.113 -1.154 -1.119", "Si 1.399 -1.080 0.507", "Si 1.106 -3.176 1.529", "Si 1.429 3.217 0.995", "O -1.858 1.204 0.900", "P -1.165 0.053 1.700", "O 0.329 0.026 1.180", "O -1.791 -1.326 1.259", "O -1.271 0.250 3.156", "O 0.825 1.285 -2.476", "O -1.737 1.068 -1.688", "O -1.574 -1.620 -1.347", "H 0.936 2.868 2.349", "H 2.732 -0.476 0.666", "H 0.741 -3.006 2.958", "H 0.040 -3.938 0.831", "H 2.378 -3.941 1.441", "H 0.305 3.219 0.032", "H 2.031 4.575 1.037", "H 2.462 2.246 0.565", "H -1.800 1.176 -0.116", "H 0.217 -1.484 -1.376", "H -1.814 -1.508 0.267", "H 1.078 0.423 -2.077", "H 0.978 1.179 -3.427", "H -2.355 1.632 -2.178", "H -0.826 1.251 -2.049", "H -2.101 -2.250 -1.863", "H -1.810 -0.713 -1.659"], "saddle 2": ["O 0.435 -0.734 -1.237", "Si 1.475 -0.031 -0.143", "Si 1.578 -1.062 1.958", "Si 2.484 -3.287 -0.765", "O -0.932 1.223 1.880", "P -0.236 2.251 0.958", "O 0.762 1.502 0.019", "O 0.623 3.054 2.011", "O -1.135 3.130 0.154", "O -2.115 -0.127 -1.655", "O -2.827 -0.156 0.983", "O -2.182 2.366 -1.987", "H 0.765 -1.671 -1.338", "H 2.788 0.280 -0.742", "H 2.811 -1.880 2.074", "H 1.612 -0.045 3.046", "H 0.388 -1.927 2.162", "H 2.641 -4.227 -1.957", "H 3.962 -3.003 -0.535", "H 2.305 -4.350 0.311", "H -1.723 0.648 1.499", "H -1.162 -0.410 -1.562", "H 1.174 3.768 1.645", "H -1.630 2.635 -2.743", "H -2.515 -0.688 -2.339", "H -2.780 -1.061 1.331", "H -2.671 -0.238 0.009", "H -1.729 2.719 -1.110", "H -2.166 1.322 -1.926"], "intermediate 1": ["O -0.902 0.758 -1.030", "Si -1.275 -0.786 -1.480", "Si 0.522 -1.890 -2.511", "Si 2.193 1.605 -1.832", "O 0.366 -1.810 1.328", "P -1.118 -1.863 1.336", "O -1.577 -3.294 1.796", "O -1.735 -1.623 -0.087", "O -1.834 -0.871 2.303", "O 1.812 0.315 1.102", "O 0.672 2.022 2.618", "O -1.756 1.571 1.451", "H 0.070 1.013 -1.068", "H -2.522 -0.758 -2.267", "H 0.034 -3.212 -2.988", "H 0.991 -1.101 -3.677", "H 1.641 -2.101 -1.562", "H 2.930 2.895 -1.528", "H 3.331 0.784 -2.403", "H 1.503 2.008 -3.120", "H 1.009 2.922 2.487", "H -2.537 -3.437 1.877", "H -1.851 0.108 2.012", "H 1.762 0.682 0.129", "H 1.238 -0.523 1.162", "H 1.382 1.027 1.718", "H -0.248 2.024 2.259", "H -1.534 1.431 0.498", "H -2.566 2.103 1.477"], "saddle 3": ["O -0.910 0.193 -1.630", "Si -0.809 -1.429 -1.538", "Si 1.376 -2.232 -1.859", "Si 1.809 1.616 -1.910", "O 0.478 -1.313 1.677", "P -0.962 -1.636 1.490", "O -1.291 -2.938 2.310", "O -1.333 -1.930 0.001", "O -1.966 -0.558 2.004", "O -2.167 1.439 0.380", "O 1.554 0.985 1.626", "O -0.228 2.732 1.774", "H 0.099 0.757 -1.741", "H -1.801 -2.088 -2.415", "H 1.399 -3.691 -1.568", "H 1.788 -2.031 -3.274", "H 2.358 -1.559 -0.973", "H 2.697 1.537 -0.669", "H 2.804 1.093 -2.922", "H 1.902 3.104 -2.167", "H 1.111 0.055 1.632", "H -2.213 -3.251 2.268", "H -2.111 0.249 1.393", "H -3.046 1.778 0.148", "H -1.770 1.054 -0.453", "H 0.798 1.720 1.716", "H 1.972 1.114 0.741", "H -1.003 2.366 1.276", "H -0.537 2.865 2.684"]}, "run_times": ["search by a learned potential (OrbMol-v2) plus a model of solvation (29 atoms): 977 s on 32 vCPUs (AMD EPYC).", "convergence of saddles, with the descents to their ends, by B3LYP-D4 in C-PCM water, in PySCF, 5 runs (29 atoms): 776 to 1,365 s each on 16 vCPUs (AMD EPYC, Intel Xeon).", "relaxation of the lowest candidates by B3LYP-D4 in C-PCM water, in PySCF, 3 runs (29 atoms): 512 to 613 s each on 16 vCPUs (AMD EPYC).", "vibrations by B3LYP-D4 in C-PCM water, in PySCF, 6 runs (29 atoms): 499 to 1,015 s each on 32 vCPUs (AMD EPYC, Intel Xeon).", "search by a learned potential (OrbMol-v2) plus a model of solvation, 3 runs (12 to 17 atoms): 17 to 428 s each on 16 vCPUs (AMD EPYC, Intel Xeon).", "relaxation of the lowest candidates by B3LYP-D4 in C-PCM water, in PySCF, 4 runs (5 to 17 atoms): 15 to 276 s each on 4 vCPUs (AMD EPYC).", "vibrations by B3LYP-D4 in C-PCM water, in PySCF, 3 runs (5 to 12 atoms): 13 to 205 s each on 4 vCPUs (AMD EPYC).", "vibrations by B3LYP-D4 in C-PCM water, in PySCF, 2 runs (15 to 17 atoms): 165 to 212 s each on 16 vCPUs (AMD EPYC).", "search by a learned potential (OrbMol-v2) plus a model of solvation, 2 runs (5 to 8 atoms): 16 to 161 s each on 4 vCPUs (AMD EPYC).", "relaxation of the lowest candidates by B3LYP-D4 in C-PCM water, in PySCF (15 atoms): 331 s on 8 vCPUs (AMD EPYC).", "def2-TZVPD single points in PySCF, in four functionals in SMD water, and in ωB97M-V also in C-PCM and a vacuum, 6 runs (29 atoms): 616 to 1,049 s each on 8 vCPUs (AMD EPYC).", "def2-TZVPD single points in PySCF, in four functionals in SMD water, and in ωB97M-V also in C-PCM and a vacuum, 5 runs (5 to 17 atoms): 30 to 243 s each on 4 vCPUs (AMD EPYC)."]}